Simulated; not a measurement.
{"formula": "HgCd4Te5", "space_group": "R3m", "property": "surface energy and band edges", "of": {"face": "(1 0 -1 1)", "terminations": ["half a plane of Cd, with Te at 0.60 Å, Cd at 0.80 Å, Te at 1.39 Å, Cd at 1.59 Å, Te at 2.19 Å and Cd at 2.39 Å beneath it as cut", "half a plane of Cd, with Te at 0.20 Å and Hg at 0.80 Å beneath it as cut"]}, "method": {"name": "r²SCAN+rVV10 on a slab", "program": "dft"}, "notes": ["The cut leaves half of one plane on each side, and a face that ends in a whole plane can have very different values.", "The cut breaks 5.8 Cd–Te (2.82 Å) and 2.3 Hg–Te (2.83 Å) bonds per nm², for the two new faces together.", "The slab's two sides differ, so its energy and stress are their means, and any pair of numbers is in the order of the terminations.", "The slab is bare and stoichiometric. A learned potential (PET-OMat) chose its cut.", "The values leave out spin–orbit coupling.", "The remaining notes are on the crystal's structure and ground state.", "The ground state's two gaps alone don't show whether spin–orbit coupling has inverted the bands.", "Without spin–orbit coupling, a narrow gap in r²SCAN+rVV10 of a compound of Sb, Te, Hg or Tl can be too wide as well as too narrow.", "With spin–orbit coupling a gap in r²SCAN+rVV10 is usually too narrow, unless the bands are inverted, so it needn't be nearer the real one than the gap without."], "caution": "Some of these results are doubtful; see the notes after them.", "structure": {"cell": {"a": 4.61, "c": 56.435}, "sites": [["Hg", "3a", 0, 0, 0], ["Cd", "3a", 0, 0, 0.2], ["Cd", "3a", 0, 0, 0.3999], ["Cd", "3a", 0, 0, 0.5999], ["Cd", "3a", 0, 0, 0.8], ["Te", "3a", 0, 0, 0.0501], ["Te", "3a", 0, 0, 0.25], ["Te", "3a", 0, 0, 0.45], ["Te", "3a", 0, 0, 0.6499], ["Te", "3a", 0, 0, 0.85]], "relaxed_in": "r²SCAN+rVV10", "starting_structure": "a calculated one from the Alexandria database", "slab": {"atoms": 100, "thickness_A": 19.9, "surface_cell": {"a": 9.22, "b": 19.0, "gamma": 97.0}}}, "values": {"mean_surface_energy_J_per_m2": null, "ionisation_energy_eV": null, "electron_affinity_eV": null}, "ground_state": {"method": "r²SCAN+rVV10", "program": "dft", "energy_above_hull_meV_per_atom": 2, "magnetic_order": "none"}, "notes_on_the_results": {"notes": ["As cut, the slab seems to have an electric field inside, from a polar cut or from charge that passes between its sides, and it wasn't relaxed. Another termination of this face needn't have one. Such a field tilts a slab's levels, and makes its energy depend on its thickness. So its figures are unreliable, and none is given as a value."], "on_the_method": {"known_error": "None applies, since it gives no value."}}, "run_times": {"this_property": ["The learned potential PET-OMat, first guess at the structure, which DFT may not use (10 atoms): 9 s on 4 vCPUs (AMD EPYC).", "The learned potential PET-OMat, screening and relaxations of candidate slabs, 4 runs (at most 128 atoms): from 74 s (1 face) to 8.1 min (14 faces) on 16 vCPUs (AMD EPYC), summing to 12 min.", "r²SCAN+rVV10 relaxation in a fixed cell, 2 runs (50 atoms, cell with vacuum): 6 s (5 k-points, 4 steps) and 6 s (6 k-points, 5 steps) on one H100 GPU.", "r²SCAN+rVV10 relaxation in a fixed cell (50 atoms, 6 k-points, cell with vacuum, 6 steps): 2.3 min on 16 vCPUs (AMD EPYC).", "r²SCAN+rVV10 single point, 4 runs: from 29 s (10 atoms, 120 k-points) to 11 min (50 atoms, 8 k-points, cell with vacuum) on 4 vCPUs, summing to 20 min.", "r²SCAN+rVV10 single point (10 atoms, 105 k-points): 18 s on 16 vCPUs (AMD EPYC).", "r²SCAN+rVV10 single point (50 atoms, 8 k-points, cell with vacuum): 5 s on one H100 GPU.", "r²SCAN+rVV10 relaxation in a fixed cell, 3 runs (80 atoms, cell with vacuum): from 3.0 min (6 k-points, 6 steps) to 6.7 min (6 k-points, 7 steps) on 16 vCPUs (AMD EPYC), summing to 13 min.", "r²SCAN+rVV10 single point, 20 runs: from 24 s (50 atoms, 3 k-points, cell with vacuum) to 12 min (100 atoms, 18 k-points, cell with vacuum) on 16 vCPUs (AMD EPYC), summing to 56 min.", "r²SCAN+rVV10 single point (10 atoms, 126 k-points): 56 s on 4 vCPUs (AMD EPYC).", "r²SCAN+rVV10 single point (160 atoms, 12 k-points, cell with vacuum): 16 min on 32 vCPUs (Intel Xeon).", "r²SCAN+rVV10 single point with band energies, 3 runs (80 atoms, cell with vacuum): from 4.5 min (8 k-points, bands at 11 k-points) to 5.6 min (7 k-points, bands at 13 k-points) on 16 vCPUs (AMD EPYC), summing to 15 min.", "r²SCAN+rVV10 single point with band energies, 2 runs (10 atoms, bands at 1 k-point): 14 s (49 k-points) and 16 s (64 k-points) on 4 vCPUs (AMD EPYC).", "HSE06 single point (10 atoms, 49 k-points): 19 s on 16 vCPUs (AMD EPYC).", "HSE06 single point, 3 runs (50 atoms, cell with vacuum): from 4.4 min to 6.1 min (both of those: 3 k-points) on 16 vCPUs (AMD EPYC), summing to 16 min.", "Together these used 41 vCPU-hours and 18 s of an H100.", "These runs were for 6 cuts of its faces together."]}}